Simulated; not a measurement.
{"formula": "K3ClF2", "space_group": "Immm", "property": "electric field gradients and quadrupole couplings", "method": {"name": "r²SCAN+rVV10", "program": "dft", "known_error": "In our tests on 74 crystals, 83 quadrupole couplings of various elements lay typically 10% from the measured ones, and within 25% four times in five, though small ones can be far off."}, "notes": ["The gradients are for atoms at rest. Vzz is the tensor's principal value of largest size. A coupling is the size of eQVzz/h, for the isotope's tabulated quadrupole moment Q (Stone, IAEA, INDC(NDS)-0833, 2021). A site's number counts its element's sites in the structure's order.", "The remaining notes are on the crystal's structure and ground state.", "The gap of a halide in r²SCAN+rVV10 is typically 25 to 35% too narrow, by our tests."], "caution": "Some of these results are doubtful; see the notes after them.", "structure": {"cell": {"a": 4.024, "b": 5.169, "c": 13.375}, "sites": [["K", "2a", 0, 0, 0], ["K", "4j", 0.5, 0, 0.3077], ["Cl", "2c", 0.5, 0.5, 0], ["F", "4i", 0, 0, 0.1886]], "relaxed_in": "r²SCAN+rVV10", "starting_structure": "a calculated one from the Alexandria database"}, "values": {"sites": {"K1": {"Vzz_1e21_V_per_m2": -4.59, "asymmetry": 0.24, "isotope": "39K", "quadrupole_coupling_size_MHz": 6.69, "highest_NQR_line_MHz": 3.38}, "K2": {"Vzz_1e21_V_per_m2": -1.49, "asymmetry": 0.91, "isotope": "39K", "quadrupole_coupling_size_MHz": 2.18, "highest_NQR_line_MHz": 1.23}, "Cl": {"Vzz_1e21_V_per_m2": 0.99, "asymmetry": 0.02, "Vzz_axis": "along b", "isotope": "35Cl", "quadrupole_coupling_size_MHz": 1.95, "highest_NQR_line_MHz": 0.977}, "F": {"Vzz_1e21_V_per_m2": 0.27, "asymmetry": 0.78}}}, "ground_state": {"method": "r²SCAN+rVV10", "program": "dft", "energy_above_hull_meV_per_atom": 38, "magnetic_order": "none"}, "notes_on_the_results": {"notes": ["By Löwdin's projections, Cl's p orbital along the axis of Vzz holds 1.93 electrons, and the two across it 1.93 each on average. These counts move charge from anions to cations, so they compare only between sites with like neighbours, and to about 0.03 electron. In our tests an imbalance of under 0.2 electron followed the gradient poorly.", "Where the asymmetry is near 1, Vzz's sign and axis say little."]}, "run_times": {"this_property": ["r²SCAN+rVV10 single point with electric field gradients (6 atoms, 288 k-points): 16 s on 4 vCPUs (Intel Xeon).", "r²SCAN+rVV10 single point (6 atoms, 288 k-points): 22 s on 4 vCPUs (Intel Xeon).", "Together these used 2.5 vCPU-minutes."]}}